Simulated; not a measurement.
{"formula": "KYb(BH4)4", "space_group": "C2/c", "property": "infrared spectrum", "method": {"name": "r²SCAN, from the harmonic vibrations at Γ and the Born charges, with those charges from Berry phases, and with the electronic permittivity in HSE06", "program": "dft", "known_error": "In our tests of r²SCAN on 200 measured infrared and Raman lines of 41 crystals, half of the frequencies were within 1.6% and nine in ten within 7%, soft ones worst, but no intensity was compared with a measurement; none of those tests was on a magnet."}, "notes": ["In our tests HSE06's electronic permittivity was 5% below the measured one in MnO, and 7 to 25% below PBEsol+U's in four oxides.", "By symmetry, the optical modes are 31Ag + 32Bg, seen in Raman spectra alone; and 33Au + 33Bu, seen in infrared spectra alone.", "Only a few kinds of bond are examined in naming a mode's motion, so it may also stretch others.", "The magnetic order has less symmetry than the atoms, and the modes are averaged over its domains, so any splitting that it causes is left out.", "The lines are at their harmonic, transverse frequencies. Stability away from Γ wasn't calculated. Intensities are areas, averaged over directions and for a mole of the formula as it's written. A relative one has the largest as 100, and is null where symmetry forbids the line. Brackets give the direction of the field that is absorbed. Only the main shares of the kinetic energy are given.", "Harmonic stretches of bonds to H lie several per cent above the real ones.", "The values leave out spin–orbit coupling.", "The remaining notes are on the crystal's structure and ground state.", "r²SCAN binds trivalent Yb too weakly, by about 0.6 eV for each Yb atom beyond its usual error, and divalent YbCl₂ by 0.4, in our tests against measurement. It also puts Yb's filled 4f levels too high, which narrows the gap of a compound of divalent Yb or closes it.", "Beside the open 4f shell of trivalent Ce, Eu or Yb, the gap in r²SCAN usually opens at the 4f levels, and was 4 to 8 times too narrow in our tests on five oxides.", "With spin–orbit coupling a gap in r²SCAN is usually too narrow, so it needn't be nearer the real one than the gap without.", "r²SCAN can choose the wrong magnetic order, or give one to a crystal that really has none."], "caution": "Some of these results are doubtful; see the notes after them.", "values": {"infrared_active_lines": 66, "strongest_line_cm-1": 2299, "its_intensity_km_per_mol": 434, "total_intensity_km_per_mol": 5008, "highest_polar_longitudinal_frequency_cm-1": 2592, "lines": [{"frequency_cm-1": 37, "symmetry": "Au (∥ b)", "relative_intensity": 0, "raman_active": false, "kinetic_energy": "K 83%"}, {"frequency_cm-1": 37, "symmetry": "Bg", "relative_intensity": null, "raman_active": true, "kinetic_energy": "Yb 73%, B 19%"}, {"frequency_cm-1": 38, "symmetry": "Bu (⊥ b)", "relative_intensity": 2, "raman_active": false, "kinetic_energy": "K 61%, B 25%"}, {"frequency_cm-1": 39, "symmetry": "Bu (⊥ b)", "relative_intensity": 4, "raman_active": false, "kinetic_energy": "K 55%, B 29%"}, {"frequency_cm-1": 40, "symmetry": "Ag", "relative_intensity": null, "raman_active": true, "kinetic_energy": "Yb 81%"}, {"frequency_cm-1": 44, "symmetry": "Bg", "relative_intensity": null, "raman_active": true, "kinetic_energy": "Yb 82%"}, {"frequency_cm-1": 73, "symmetry": "Bu (⊥ b)", "relative_intensity": 2, "raman_active": false, "kinetic_energy": "K 76%, Yb 17%"}, {"frequency_cm-1": 78, "symmetry": "Bg", "relative_intensity": null, "raman_active": true, "kinetic_energy": "B 65%, H 27%", "motion": "shifts BH₄ groups"}, {"frequency_cm-1": 80, "symmetry": "Au (∥ b)", "relative_intensity": 5, "raman_active": false, "kinetic_energy": "K 75%"}, {"frequency_cm-1": 98, "symmetry": "Ag", "relative_intensity": null, "raman_active": true, "kinetic_energy": "B 68%, H 32%", "motion": "shifts BH₄ groups"}, {"frequency_cm-1": 99, "symmetry": "Au (∥ b)", "relative_intensity": 0, "raman_active": false, "kinetic_energy": "B 58%, H 26%, K 16%", "motion": "shifts BH₄ groups"}, {"frequency_cm-1": 106, "symmetry": "Bu (⊥ b)", "relative_intensity": 5, "raman_active": false, "kinetic_energy": "K 40%, B 35%, H 17%"}, {"frequency_cm-1": 110, "symmetry": "Au (∥ b)", "relative_intensity": 0, "raman_active": false, "kinetic_energy": "K 82%"}, {"frequency_cm-1": 123, "symmetry": "Ag", "relative_intensity": null, "raman_active": true, "kinetic_energy": "H 98%", "motion": "turns BH₄ groups"}, {"frequency_cm-1": 134, "symmetry": "Au (∥ b)", "relative_intensity": 0, "raman_active": false, "kinetic_energy": "H 93%", "motion": "turns BH₄ groups"}, {"frequency_cm-1": 145, "symmetry": "Bu (⊥ b)", "relative_intensity": 9, "raman_active": false, "kinetic_energy": "B 58%, H 29%", "motion": "shifts BH₄ groups"}, {"frequency_cm-1": 153, "symmetry": "Bg", "relative_intensity": null, "raman_active": true, "kinetic_energy": "B 68%, H 29%", "motion": "shifts BH₄ groups"}, {"frequency_cm-1": 158, "symmetry": "Bu (⊥ b)", "relative_intensity": 4, "raman_active": false, "kinetic_energy": "H 41%, B 37%, K 21%"}, {"frequency_cm-1": 162, "symmetry": "Bg", "relative_intensity": null, "raman_active": true, "kinetic_energy": "B 60%, H 34%", "motion": "shifts BH₄ groups"}, {"frequency_cm-1": 184, "symmetry": "Ag", "relative_intensity": null, "raman_active": true, "kinetic_energy": "B 67%, H 25%", "motion": "shifts BH₄ groups"}, {"frequency_cm-1": 185, "symmetry": "Au (∥ b)", "relative_intensity": 4, "raman_active": false, "kinetic_energy": "H 48%, B 44%", "motion": "shifts BH₄ groups"}, {"frequency_cm-1": 188, "symmetry": "Au (∥ b)", "relative_intensity": 9, "raman_active": false, "kinetic_energy": "H 45%, B 42%"}, {"frequency_cm-1": 196, "symmetry": "Ag", "relative_intensity": null, "raman_active": true, "kinetic_energy": "B 66%, H 33%", "motion": "shifts BH₄ groups"}, {"frequency_cm-1": 200, "symmetry": "Bg", "relative_intensity": null, "raman_active": true, "kinetic_energy": "H 91%", "motion": "turns BH₄ groups"}, {"frequency_cm-1": 200, "symmetry": "Bu (⊥ b)", "relative_intensity": 2, "raman_active": false, "kinetic_energy": "H 64%, B 27%", "motion": "turns BH₄ groups"}, {"frequency_cm-1": 202, "symmetry": "Ag", "relative_intensity": null, "raman_active": true, "kinetic_energy": "B 74%, H 25%", "motion": "shifts BH₄ groups"}, {"frequency_cm-1": 203, "symmetry": "Bu (⊥ b)", "relative_intensity": 0, "raman_active": false, "kinetic_energy": "H 94%", "motion": "turns BH₄ groups"}, {"frequency_cm-1": 208, "symmetry": "Au (∥ b)", "relative_intensity": 0, "raman_active": false, "kinetic_energy": "B 52%, H 45%", "motion": "shifts BH₄ groups"}, {"frequency_cm-1": 208, "symmetry": "Ag", "relative_intensity": null, "raman_active": true, "kinetic_energy": "H 91%", "motion": "turns BH₄ groups"}, {"frequency_cm-1": 211, "symmetry": "Bg", "relative_intensity": null, "raman_active": true, "kinetic_energy": "H 92%", "motion": "turns BH₄ groups"}, {"frequency_cm-1": 213, "symmetry": "Au (∥ b)", "relative_intensity": 8, "raman_active": false, "kinetic_energy": "B 62%, H 30%", "motion": "shifts BH₄ groups"}, {"frequency_cm-1": 215, "symmetry": "Bu (⊥ b)", "relative_intensity": 17, "raman_active": false, "kinetic_energy": "B 55%, H 31%", "motion": "shifts BH₄ groups"}, {"frequency_cm-1": 217, "symmetry": "Bg", "relative_intensity": null, "raman_active": true, "kinetic_energy": "B 66%, H 29%", "motion": "shifts BH₄ groups"}, {"frequency_cm-1": 376, "symmetry": "Bg", "relative_intensity": null, "raman_active": true, "kinetic_energy": "B 60%, H 29%", "motion": "shifts BH₄ groups"}, {"frequency_cm-1": 380, "symmetry": "Bu (⊥ b)", "relative_intensity": 65, "raman_active": false, "kinetic_energy": "B 60%, H 29%", "motion": "shifts BH₄ groups"}, {"frequency_cm-1": 392, "symmetry": "Ag", "relative_intensity": null, "raman_active": true, "kinetic_energy": "B 59%, H 31%", "motion": "shifts BH₄ groups"}, {"frequency_cm-1": 396, "symmetry": "Au (∥ b)", "relative_intensity": 50, "raman_active": false, "kinetic_energy": "B 58%, H 33%", "motion": "shifts BH₄ groups"}, {"frequency_cm-1": 400, "symmetry": "Bu (⊥ b)", "relative_intensity": 38, "raman_active": false, "kinetic_energy": "B 52%, H 40%", "motion": "shifts BH₄ groups"}, {"frequency_cm-1": 410, "symmetry": "Bg", "relative_intensity": null, "raman_active": true, "kinetic_energy": "H 48%, B 45%", "motion": "shifts BH₄ groups"}, {"frequency_cm-1": 432, "symmetry": "Au (∥ b)", "relative_intensity": 0, "raman_active": false, "kinetic_energy": "B 55%, H 45%", "motion": "shifts BH₄ groups"}, {"frequency_cm-1": 434, "symmetry": "Bu (⊥ b)", "relative_intensity": 8, "raman_active": false, "kinetic_energy": "H 82%, B 16%", "motion": "turns BH₄ groups"}, {"frequency_cm-1": 434, "symmetry": "Ag", "relative_intensity": null, "raman_active": true, "kinetic_energy": "B 54%, H 46%", "motion": "shifts BH₄ groups"}, {"frequency_cm-1": 440, "symmetry": "Bg", "relative_intensity": null, "raman_active": true, "kinetic_energy": "H 77%, B 20%", "motion": "turns BH₄ groups"}, {"frequency_cm-1": 459, "symmetry": "Au (∥ b)", "relative_intensity": 4, "raman_active": false, "kinetic_energy": "H 70%, B 29%", "motion": "turns BH₄ groups"}, {"frequency_cm-1": 464, "symmetry": "Ag", "relative_intensity": null, "raman_active": true, "kinetic_energy": "H 69%, B 30%", "motion": "turns BH₄ groups"}, {"frequency_cm-1": 474, "symmetry": "Bu (⊥ b)", "relative_intensity": 3, "raman_active": false, "kinetic_energy": "H 88%", "motion": "turns BH₄ groups"}, {"frequency_cm-1": 476, "symmetry": "Bg", "relative_intensity": null, "raman_active": true, "kinetic_energy": "H 84%, B 15%", "motion": "turns BH₄ groups"}, {"frequency_cm-1": 478, "symmetry": "Au (∥ b)", "relative_intensity": 0, "raman_active": false, "kinetic_energy": "H 93%", "motion": "turns BH₄ groups"}, {"frequency_cm-1": 480, "symmetry": "Ag", "relative_intensity": null, "raman_active": true, "kinetic_energy": "H 95%", "motion": "turns BH₄ groups"}, {"frequency_cm-1": 516, "symmetry": "Bu (⊥ b)", "relative_intensity": 1, "raman_active": false, "kinetic_energy": "H 96%", "motion": "turns BH₄ groups"}, {"frequency_cm-1": 517, "symmetry": "Bg", "relative_intensity": null, "raman_active": true, "kinetic_energy": "H 97%", "motion": "turns BH₄ groups"}, {"frequency_cm-1": 529, "symmetry": "Ag", "relative_intensity": null, "raman_active": true, "kinetic_energy": "H 98%", "motion": "turns BH₄ groups"}, {"frequency_cm-1": 534, "symmetry": "Au (∥ b)", "relative_intensity": 0, "raman_active": false, "kinetic_energy": "H 97%", "motion": "turns BH₄ groups"}, {"frequency_cm-1": 560, "symmetry": "Bu (⊥ b)", "relative_intensity": 2, "raman_active": false, "kinetic_energy": "H 96%", "motion": "turns BH₄ groups"}, {"frequency_cm-1": 563, "symmetry": "Bg", "relative_intensity": null, "raman_active": true, "kinetic_energy": "H 96%", "motion": "turns BH₄ groups"}, {"frequency_cm-1": 590, "symmetry": "Ag", "relative_intensity": null, "raman_active": true, "kinetic_energy": "H 94%", "motion": "turns BH₄ groups"}, {"frequency_cm-1": 591, "symmetry": "Au (∥ b)", "relative_intensity": 1, "raman_active": false, "kinetic_energy": "H 94%", "motion": "turns BH₄ groups"}, {"frequency_cm-1": 1080, "symmetry": "Bu (⊥ b)", "relative_intensity": 9, "raman_active": false, "kinetic_energy": "H 86%", "motion": "bends BH₄ groups"}, {"frequency_cm-1": 1080, "symmetry": "Bg", "relative_intensity": null, "raman_active": true, "kinetic_energy": "H 85%", "motion": "bends BH₄ groups"}, {"frequency_cm-1": 1081, "symmetry": "Ag", "relative_intensity": null, "raman_active": true, "kinetic_energy": "H 86%", "motion": "bends BH₄ groups"}, {"frequency_cm-1": 1081, "symmetry": "Au (∥ b)", "relative_intensity": 0, "raman_active": false, "kinetic_energy": "H 85%", "motion": "bends BH₄ groups"}, {"frequency_cm-1": 1089, "symmetry": "Bg", "relative_intensity": null, "raman_active": true, "kinetic_energy": "H 86%", "motion": "bends BH₄ groups"}, {"frequency_cm-1": 1089, "symmetry": "Au (∥ b)", "relative_intensity": 6, "raman_active": false, "kinetic_energy": "H 86%", "motion": "bends BH₄ groups"}, {"frequency_cm-1": 1092, "symmetry": "Bu (⊥ b)", "relative_intensity": 5, "raman_active": false, "kinetic_energy": "H 86%", "motion": "bends BH₄ groups"}, {"frequency_cm-1": 1092, "symmetry": "Ag", "relative_intensity": null, "raman_active": true, "kinetic_energy": "H 86%", "motion": "bends BH₄ groups"}, {"frequency_cm-1": 1100, "symmetry": "Bu (⊥ b)", "relative_intensity": 2, "raman_active": false, "kinetic_energy": "H 85%", "motion": "bends BH₄ groups"}, {"frequency_cm-1": 1100, "symmetry": "Bg", "relative_intensity": null, "raman_active": true, "kinetic_energy": "H 85%", "motion": "bends BH₄ groups"}, {"frequency_cm-1": 1102, "symmetry": "Au (∥ b)", "relative_intensity": 16, "raman_active": false, "kinetic_energy": "H 86%", "motion": "bends BH₄ groups"}, {"frequency_cm-1": 1104, "symmetry": "Ag", "relative_intensity": null, "raman_active": true, "kinetic_energy": "H 86%", "motion": "bends BH₄ groups"}, {"frequency_cm-1": 1109, "symmetry": "Au (∥ b)", "relative_intensity": 0, "raman_active": false, "kinetic_energy": "H 86%", "motion": "bends BH₄ groups"}, {"frequency_cm-1": 1110, "symmetry": "Ag", "relative_intensity": null, "raman_active": true, "kinetic_energy": "H 85%", "motion": "bends BH₄ groups"}, {"frequency_cm-1": 1111, "symmetry": "Bu (⊥ b)", "relative_intensity": 9, "raman_active": false, "kinetic_energy": "H 86%", "motion": "bends BH₄ groups"}, {"frequency_cm-1": 1114, "symmetry": "Bg", "relative_intensity": null, "raman_active": true, "kinetic_energy": "H 86%", "motion": "bends BH₄ groups"}, {"frequency_cm-1": 1196, "symmetry": "Bg", "relative_intensity": null, "raman_active": true, "kinetic_energy": "H 83%, B 17%", "motion": "bends BH₄ groups"}, {"frequency_cm-1": 1196, "symmetry": "Bu (⊥ b)", "relative_intensity": 78, "raman_active": false, "kinetic_energy": "H 83%, B 17%", "motion": "bends BH₄ groups"}, {"frequency_cm-1": 1201, "symmetry": "Ag", "relative_intensity": null, "raman_active": true, "kinetic_energy": "H 84%, B 16%", "motion": "bends BH₄ groups"}, {"frequency_cm-1": 1202, "symmetry": "Bu (⊥ b)", "relative_intensity": 75, "raman_active": false, "kinetic_energy": "H 85%, B 15%", "motion": "bends BH₄ groups"}, {"frequency_cm-1": 1204, "symmetry": "Au (∥ b)", "relative_intensity": 61, "raman_active": false, "kinetic_energy": "H 84%, B 16%", "motion": "bends BH₄ groups"}, {"frequency_cm-1": 1205, "symmetry": "Bg", "relative_intensity": null, "raman_active": true, "kinetic_energy": "H 85%, B 15%", "motion": "bends BH₄ groups"}, {"frequency_cm-1": 1232, "symmetry": "Ag", "relative_intensity": null, "raman_active": true, "kinetic_energy": "H 87%", "motion": "bends BH₄ groups"}, {"frequency_cm-1": 1232, "symmetry": "Au (∥ b)", "relative_intensity": 2, "raman_active": false, "kinetic_energy": "H 87%", "motion": "bends BH₄ groups"}, {"frequency_cm-1": 1245, "symmetry": "Bu (⊥ b)", "relative_intensity": 2, "raman_active": false, "kinetic_energy": "H 100%", "motion": "bends BH₄ groups"}, {"frequency_cm-1": 1246, "symmetry": "Bg", "relative_intensity": null, "raman_active": true, "kinetic_energy": "H 100%", "motion": "bends BH₄ groups"}, {"frequency_cm-1": 1255, "symmetry": "Au (∥ b)", "relative_intensity": 0, "raman_active": false, "kinetic_energy": "H 100%", "motion": "bends BH₄ groups"}, {"frequency_cm-1": 1256, "symmetry": "Ag", "relative_intensity": null, "raman_active": true, "kinetic_energy": "H 100%", "motion": "bends BH₄ groups"}, {"frequency_cm-1": 1259, "symmetry": "Bg", "relative_intensity": null, "raman_active": true, "kinetic_energy": "H 100%", "motion": "bends BH₄ groups"}, {"frequency_cm-1": 1260, "symmetry": "Bu (⊥ b)", "relative_intensity": 2, "raman_active": false, "kinetic_energy": "H 100%", "motion": "bends BH₄ groups"}, {"frequency_cm-1": 1266, "symmetry": "Bg", "relative_intensity": null, "raman_active": true, "kinetic_energy": "H 100%", "motion": "bends BH₄ groups"}, {"frequency_cm-1": 1267, "symmetry": "Bu (⊥ b)", "relative_intensity": 0, "raman_active": false, "kinetic_energy": "H 100%", "motion": "bends BH₄ groups"}, {"frequency_cm-1": 1268, "symmetry": "Au (∥ b)", "relative_intensity": 3, "raman_active": false, "kinetic_energy": "H 100%", "motion": "bends BH₄ groups"}, {"frequency_cm-1": 1268, "symmetry": "Ag", "relative_intensity": null, "raman_active": true, "kinetic_energy": "H 100%", "motion": "bends BH₄ groups"}, {"frequency_cm-1": 1279, "symmetry": "Au (∥ b)", "relative_intensity": 0, "raman_active": false, "kinetic_energy": "H 100%", "motion": "bends BH₄ groups"}, {"frequency_cm-1": 1281, "symmetry": "Ag", "relative_intensity": null, "raman_active": true, "kinetic_energy": "H 100%", "motion": "bends BH₄ groups"}, {"frequency_cm-1": 1284, "symmetry": "Bg", "relative_intensity": null, "raman_active": true, "kinetic_energy": "H 100%", "motion": "bends BH₄ groups"}, {"frequency_cm-1": 1285, "symmetry": "Bu (⊥ b)", "relative_intensity": 0, "raman_active": false, "kinetic_energy": "H 100%", "motion": "bends BH₄ groups"}, {"frequency_cm-1": 1287, "symmetry": "Au (∥ b)", "relative_intensity": 0, "raman_active": false, "kinetic_energy": "H 100%", "motion": "bends BH₄ groups"}, {"frequency_cm-1": 1288, "symmetry": "Ag", "relative_intensity": null, "raman_active": true, "kinetic_energy": "H 100%", "motion": "bends BH₄ groups"}, {"frequency_cm-1": 2286, "symmetry": "Bu (⊥ b)", "relative_intensity": 78, "raman_active": false, "kinetic_energy": "H 96%", "motion": "stretches B–H"}, {"frequency_cm-1": 2288, "symmetry": "Bg", "relative_intensity": null, "raman_active": true, "kinetic_energy": "H 96%", "motion": "stretches B–H"}, {"frequency_cm-1": 2292, "symmetry": "Ag", "relative_intensity": null, "raman_active": true, "kinetic_energy": "H 96%", "motion": "stretches B–H"}, {"frequency_cm-1": 2293, "symmetry": "Au (∥ b)", "relative_intensity": 4, "raman_active": false, "kinetic_energy": "H 95%", "motion": "stretches B–H"}, {"frequency_cm-1": 2297, "symmetry": "Bg", "relative_intensity": null, "raman_active": true, "kinetic_energy": "H 96%", "motion": "stretches B–H"}, {"frequency_cm-1": 2297, "symmetry": "Bu (⊥ b)", "relative_intensity": 31, "raman_active": false, "kinetic_energy": "H 96%", "motion": "stretches B–H"}, {"frequency_cm-1": 2299, "symmetry": "Au (∥ b)", "relative_intensity": 100, "raman_active": false, "kinetic_energy": "H 96%", "motion": "stretches B–H"}, {"frequency_cm-1": 2300, "symmetry": "Ag", "relative_intensity": null, "raman_active": true, "kinetic_energy": "H 95%", "motion": "stretches B–H"}, {"frequency_cm-1": 2302, "symmetry": "Bg", "relative_intensity": null, "raman_active": true, "kinetic_energy": "H 93%", "motion": "stretches B–H antisymmetrically"}, {"frequency_cm-1": 2303, "symmetry": "Bu (⊥ b)", "relative_intensity": 4, "raman_active": false, "kinetic_energy": "H 93%", "motion": "stretches B–H antisymmetrically"}, {"frequency_cm-1": 2307, "symmetry": "Ag", "relative_intensity": null, "raman_active": true, "kinetic_energy": "H 94%", "motion": "stretches B–H"}, {"frequency_cm-1": 2307, "symmetry": "Au (∥ b)", "relative_intensity": 1, "raman_active": false, "kinetic_energy": "H 96%", "motion": "stretches B–H"}, {"frequency_cm-1": 2322, "symmetry": "Ag", "relative_intensity": null, "raman_active": true, "kinetic_energy": "H 92%", "motion": "stretches B–H antisymmetrically"}, {"frequency_cm-1": 2324, "symmetry": "Au (∥ b)", "relative_intensity": 25, "raman_active": false, "kinetic_energy": "H 92%", "motion": "stretches B–H antisymmetrically"}, {"frequency_cm-1": 2324, "symmetry": "Bu (⊥ b)", "relative_intensity": 13, "raman_active": false, "kinetic_energy": "H 93%", "motion": "stretches B–H"}, {"frequency_cm-1": 2325, "symmetry": "Bg", "relative_intensity": null, "raman_active": true, "kinetic_energy": "H 94%", "motion": "stretches B–H"}, {"frequency_cm-1": 2327, "symmetry": "Bu (⊥ b)", "relative_intensity": 70, "raman_active": false, "kinetic_energy": "H 92%", "motion": "stretches B–H antisymmetrically"}, {"frequency_cm-1": 2329, "symmetry": "Bg", "relative_intensity": null, "raman_active": true, "kinetic_energy": "H 92%", "motion": "stretches B–H antisymmetrically"}, {"frequency_cm-1": 2334, "symmetry": "Au (∥ b)", "relative_intensity": 8, "raman_active": false, "kinetic_energy": "H 93%", "motion": "stretches B–H antisymmetrically"}, {"frequency_cm-1": 2334, "symmetry": "Ag", "relative_intensity": null, "raman_active": true, "kinetic_energy": "H 92%", "motion": "stretches B–H antisymmetrically"}, {"frequency_cm-1": 2367, "symmetry": "Ag", "relative_intensity": null, "raman_active": true, "kinetic_energy": "H 92%", "motion": "stretches B–H antisymmetrically"}, {"frequency_cm-1": 2369, "symmetry": "Au (∥ b)", "relative_intensity": 4, "raman_active": false, "kinetic_energy": "H 92%", "motion": "stretches B–H antisymmetrically"}, {"frequency_cm-1": 2370, "symmetry": "Bu (⊥ b)", "relative_intensity": 56, "raman_active": false, "kinetic_energy": "H 92%", "motion": "stretches B–H antisymmetrically"}, {"frequency_cm-1": 2376, "symmetry": "Bg", "relative_intensity": null, "raman_active": true, "kinetic_energy": "H 91%", "motion": "stretches B–H antisymmetrically"}, {"frequency_cm-1": 2562, "symmetry": "Bu (⊥ b)", "relative_intensity": 99, "raman_active": false, "kinetic_energy": "H 91%", "motion": "stretches B–H antisymmetrically"}, {"frequency_cm-1": 2562, "symmetry": "Bg", "relative_intensity": null, "raman_active": true, "kinetic_energy": "H 91%", "motion": "stretches B–H antisymmetrically"}, {"frequency_cm-1": 2576, "symmetry": "Au (∥ b)", "relative_intensity": 38, "raman_active": false, "kinetic_energy": "H 91%", "motion": "stretches B–H antisymmetrically"}, {"frequency_cm-1": 2578, "symmetry": "Ag", "relative_intensity": null, "raman_active": true, "kinetic_energy": "H 91%", "motion": "stretches B–H antisymmetrically"}, {"frequency_cm-1": 2584, "symmetry": "Bu (⊥ b)", "relative_intensity": 75, "raman_active": false, "kinetic_energy": "H 91%", "motion": "stretches B–H antisymmetrically"}, {"frequency_cm-1": 2584, "symmetry": "Bg", "relative_intensity": null, "raman_active": true, "kinetic_energy": "H 91%", "motion": "stretches B–H antisymmetrically"}, {"frequency_cm-1": 2585, "symmetry": "Ag", "relative_intensity": null, "raman_active": true, "kinetic_energy": "H 91%", "motion": "stretches B–H antisymmetrically"}, {"frequency_cm-1": 2589, "symmetry": "Au (∥ b)", "relative_intensity": 31, "raman_active": false, "kinetic_energy": "H 91%", "motion": "stretches B–H antisymmetrically"}]}, "structure": {"cell": {"a": 8.298, "b": 12.412, "c": 9.612, "beta": 90.37}, "sites": [["K", "4a", 0, 0, 0], ["Yb", "4e", 0, 0.3659, 0.25], ["B", "8f", 0.0009, 0.2575, 0.0416], ["B", "8f", 0.237, 0.4817, 0.2508], ["H", "8f", 0.0053, 0.2087, 0.9344], ["H", "8f", 0.0201, 0.3545, 0.4807], ["H", "8f", 0.1084, 0.2283, 0.3805], ["H", "8f", 0.1285, 0.2509, 0.1086], ["H", "8f", 0.1407, 0.4905, 0.8403], ["H", "8f", 0.1468, 0.0391, 0.249], ["H", "8f", 0.1662, 0.4844, 0.1378], ["H", "8f", 0.2278, 0.1137, 0.7278]], "relaxed_in": "r²SCAN", "starting_structure": "a measured one from the Crystallography Open Database"}, "ground_state": {"method": "r²SCAN", "program": "dft", "energy_above_hull_meV_per_atom": 31, "magnetic_order": "antiferromagnetic", "kind_of_order_is_decided_in_this_method": false}, "notes_on_the_results": {"notes": ["The second strongest line, at 2562 cm⁻¹, is 99% as strong as the strongest, so a small error could make them change places.", "The Born charges, as means over directions and each element's atoms, are 1.23 for K, 2.41 for Yb, 0.13 for B and −0.26 for H. A line's dipole needn't follow from the mean Born charges, since their principal values run from −0.56 to −0.04 for H.", "The polar mode at 39 cm⁻¹ is so soft that a small error in the forces would move it far.", "The lowest vibration at Γ, at 37 cm⁻¹, is too near zero to tell whether the crystal would distort.", "The remaining notes are on the crystal's structure and ground state.", "The crystal's relaxation began in space group Cmcm with 44 atoms in the primitive cell, and didn't keep that symmetry.", "The magnetic order is undecided, since the lowest states are too close to rank with confidence.", "The gap depends on the order: in r²SCAN and on the same k-points, another state, with a net moment of 1.0 μB per formula unit, has a gap that is 0.06 eV narrower."]}, "run_times": {"this_property": ["r²SCAN finite-difference Γ-point phonons with their ground state (44 atoms, 60 k-points, spin-polarised): 9.6 h on 16 vCPUs (Intel Xeon).", "r²SCAN finite-difference Γ-point phonons with their ground state (44 atoms, 192 k-points, spin-polarised): 5.5 h on 32 vCPUs (AMD EPYC).", "r²SCAN single point with Berry-phase polarisation, 133 runs (44 atoms, 100 k-points, spin-polarised): 2.8 to 14 min each on 16 vCPUs, summing to 14 h.", "HSE06 single point (44 atoms, 3×3×3 k-mesh, spin-polarised): 23 min on 16 vCPUs (Intel Xeon).", "HSE06 DFPT permittivity and Born charges with their ground state (44 atoms, 3×3×3 k-mesh, spin-polarised): 55 min on 32 vCPUs (Intel Xeon).", "Together these used 590 vCPU-hours."]}}